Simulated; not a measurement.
{"formula": "LiPrSn", "space_group": "P6_3mc", "property": "Raman spectrum", "method": {"name": "harmonic modes at Γ, from force constants by perturbation theory in r²SCAN", "program": "Our DFT code, with our own scripts for the modes and their symmetries", "known_error": "In our tests on 8 metals, half of 23 measured Raman lines were met within 2.1%, but three were 13 to 15% off."}, "notes": ["The lines' areas aren't calculated.", "The k-points can move a metal's low modes far: in our tests a denser mesh raised one by half in one metal, and made a large imaginary one real in another.", "Our tests of these vibrations against measurement had no crystal with a partly filled 4f shell in the core.", "The values leave out spin–orbit coupling.", "The remaining notes are on the crystal's structure and ground state.", "Pr is calculated as trivalent, with its 4f electrons held in the core, so their moment and levels are left out. Its PAW file is pslibrary's, regenerated with an added f projector that was set by agreement with VASP.", "The ground state's values with spin–orbit coupling are our DFT code's without it, plus the changes that VASP finds in r²SCAN, since our DFT code can't add it with our PAW files that hold 4f electrons in the core."], "caution": "Some of these results are doubtful; see the notes after them.", "structure": {"cell": {"a": 9.56, "c": 7.826}, "sites": [["Li", "2b", "1/3", "2/3", 0], ["Li", "6c", 0.1667, 0.8333, 0.3947], ["Pr", "2a", 0, 0, 0.1788], ["Pr", "6c", 0.4898, 0.5102, 0.6837], ["Sn", "2b", "1/3", "2/3", 0.4157], ["Sn", "6c", 0.1667, 0.8333, 0.9476]], "relaxed_in": "r²SCAN", "starting_structure": "a calculated one from the Materials Project"}, "values": {"lines_allowed_by_symmetry": 31, "strongest_line_cm-1": null, "strongest_line_percent_of_area": null, "strongest_line_efficiency_1e-9_per_cm_per_sr": null, "total_efficiency_1e-9_per_cm_per_sr": null, "lines": [{"frequency_cm-1": 26, "symmetry": "E2", "kinetic_energy_and_motion": "Pr 59%, Sn 28%"}, {"frequency_cm-1": 51, "symmetry": "A1", "kinetic_energy_and_motion": "Pr 62%, Sn 28%"}, {"frequency_cm-1": 70, "symmetry": "E1", "kinetic_energy_and_motion": "Sn 56%, Pr 41%"}, {"frequency_cm-1": 77, "symmetry": "A1", "kinetic_energy_and_motion": "Sn 48%, Pr 42%"}, {"frequency_cm-1": 78, "symmetry": "E2", "kinetic_energy_and_motion": "Pr 89%"}, {"frequency_cm-1": 81, "symmetry": "A1", "kinetic_energy_and_motion": "Pr 79%, Sn 20%"}, {"frequency_cm-1": 81, "symmetry": "E2", "kinetic_energy_and_motion": "Pr 85%"}, {"frequency_cm-1": 83, "symmetry": "E2", "kinetic_energy_and_motion": "Pr 85%"}, {"frequency_cm-1": 86, "symmetry": "E1", "kinetic_energy_and_motion": "Sn 50%, Pr 49%"}, {"frequency_cm-1": 91, "symmetry": "E2", "kinetic_energy_and_motion": "Sn 75%, Pr 23%"}, {"frequency_cm-1": 93, "symmetry": "E1", "kinetic_energy_and_motion": "Sn 83%"}, {"frequency_cm-1": 98, "symmetry": "E2", "kinetic_energy_and_motion": "Sn 80%, Pr 18%"}, {"frequency_cm-1": 101, "symmetry": "A1", "kinetic_energy_and_motion": "Sn 59%, Pr 40%"}, {"frequency_cm-1": 102, "symmetry": "E1", "kinetic_energy_and_motion": "Pr 56%, Sn 44%"}, {"frequency_cm-1": 108, "symmetry": "E1", "kinetic_energy_and_motion": "Pr 92%"}, {"frequency_cm-1": 108, "symmetry": "E2", "kinetic_energy_and_motion": "Sn 72%, Pr 26%"}, {"frequency_cm-1": 113, "symmetry": "E1", "kinetic_energy_and_motion": "Sn 54%, Pr 45%"}, {"frequency_cm-1": 123, "symmetry": "E1", "kinetic_energy_and_motion": "Sn 52%, Pr 47%"}, {"frequency_cm-1": 124, "symmetry": "A1", "kinetic_energy_and_motion": "Sn 96%"}, {"frequency_cm-1": 124, "symmetry": "E2", "kinetic_energy_and_motion": "Sn 98%"}, {"frequency_cm-1": 186, "symmetry": "E1", "kinetic_energy_and_motion": "Li 95%"}, {"frequency_cm-1": 198, "symmetry": "A1", "kinetic_energy_and_motion": "Li 83%"}, {"frequency_cm-1": 203, "symmetry": "E2", "kinetic_energy_and_motion": "Li 85%"}, {"frequency_cm-1": 216, "symmetry": "A1", "kinetic_energy_and_motion": "Li 91%"}, {"frequency_cm-1": 376, "symmetry": "E2", "kinetic_energy_and_motion": "Li 97%"}, {"frequency_cm-1": 379, "symmetry": "E1", "kinetic_energy_and_motion": "Li 97%"}, {"frequency_cm-1": 380, "symmetry": "E2", "kinetic_energy_and_motion": "Li 99%"}, {"frequency_cm-1": 385, "symmetry": "E1", "kinetic_energy_and_motion": "Li 98%"}, {"frequency_cm-1": 386, "symmetry": "E2", "kinetic_energy_and_motion": "Li 98%"}, {"frequency_cm-1": 389, "symmetry": "A1", "kinetic_energy_and_motion": "Li 100%"}, {"frequency_cm-1": 391, "symmetry": "E1", "kinetic_energy_and_motion": "Li 98%"}], "optical_modes_by_where_symmetry_allows_them": {"Raman": "12E2", "Raman and infrared": "8A1 + 11E1", "neither Raman nor infrared": "3A2 + 9B1 + 3B2"}}, "ground_state": {"method": "r²SCAN", "program": "our DFT code", "energy_above_hull_meV_per_atom": 0, "magnetic_order_without_4f_moments": "none"}, "notes_on_the_results": {"notes": ["In r²SCAN the crystal has no gap, so any laser would be in resonance.", "A separate calculation of its harmonic spectrum, by frozen waves, found no imaginary mode at its own wavevectors.", "The remaining notes are on the crystal's structure and ground state.", "Only estimates put some other structures of this formula higher, so one may still be lower. They rest partly on a stored DFT result in VASP's r²SCAN, shifted by a fit to the scale of our DFT code's r²SCAN, and partly on a structure that a learned potential relaxed, and DFT didn't.", "The ground state's bands, in r²SCAN, touch or overlap only slightly, and that functional can close a real gap."]}, "run_times": {"this_property": ["Our DFT code, r²SCAN DFPT Γ-point phonons with their ground state (24 atoms, 189 k-points): 1.8 h on 16 vCPUs (Intel Xeon)."]}}